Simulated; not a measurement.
{"formula": "LiPbBiCl6", "space_group": "P-31c", "property": "refractive index and optical absorption", "method": {"name": "r²SCAN with spin–orbit coupling, by independent particles, with the shift that would give HSE06's gap without the coupling, and without excitons, local fields or phonons", "program": "dft", "known_error": "In our tests it missed 15 measured gaps of compounds of Tl, Pb or Bi by 0.4 eV on average, mostly too low, and eight refractive indices were 4% too high."}, "notes": ["Each transition is smeared by 0.1 eV, which limits how well an onset is placed.", "In our tests on five halides of Tl or Pb, HSE06's gap with the coupling was 0.4 to 1.0 eV narrower than the measured one.", "The remaining notes are on the crystal's structure and ground state.", "Without spin–orbit coupling, the gap in r²SCAN+rVV10 of a compound of Pb, Bi or Po can be far wider than the real one, as it is in PbTe and Bi₂Te₃.", "With spin–orbit coupling a gap in r²SCAN+rVV10 is usually too narrow, so it needn't be nearer the real one than the gap without."], "structure": {"cell": {"a": 6.731, "c": 12.445}, "sites": [["Li", "2c", "1/3", "2/3", 0.25], ["Pb", "2b", 0, 0, 0], ["Bi", "2d", "2/3", "1/3", 0.25], ["Cl", "12i", 0.0174, 0.3645, 0.1298]], "relaxed_in": "r²SCAN+rVV10", "starting_structure": "a calculated one from the Alexandria database"}, "values": {"refractive_index_at_long_wavelengths": 2.1, "electronic_permittivity": 4.4, "refractive_index_at_589_nm": 2.22, "refractive_index_at_589_nm_by_polarisation": {"across c": 2.23, "along c": 2.21}, "birefringence_at_long_wavelengths": 0.022, "birefringence_at_589_nm": 0.019, "abbe_number": null, "onset_of_direct_absorption_at_1_per_μm_eV": 2.81, "onset_above_band_gap_eV": 0.09, "onset_of_direct_absorption_at_10_per_μm_eV": 3.49, "direct_absorption_at_589_nm_per_μm": 0, "efficiency_of_an_ideal_solar_cell_0.5_μm_thick_by_direct_absorption_percent": 6.8}, "ground_state": {"method": "r²SCAN+rVV10", "program": "dft", "energy_above_hull_meV_per_atom": 25, "magnetic_order": "none"}, "notes_on_the_results": {"notes": ["Every transition is moved up by 0.44 eV, which without the coupling would make the least direct gap 3.91 eV, as in HSE06. The coupling narrows r²SCAN's least direct gap by 1.19 eV, to 2.28 eV, which the shift makes 2.71 eV. It narrows r²SCAN's band gap by 1.19 eV, and the same change turns the 3.91 eV in HSE06 into 2.71 eV.", "The polarisations' onsets lie close together: their spread, from where one reaches 1 per μm to where all do, is 0.02 eV.", "Up to 10 eV, the mean ε₂, smoothed by 0.1 eV, has peaks of 4.1 at 3.8 eV, 5.8 at 4.9 eV, 4.9 at 5.7 eV and 5.2 at 6.8 eV.", "The mean index rises by 0.1229 from 656 to 486 nm, for an Abbe number of 9.9, which doesn't count, since the crystal absorbs at or near those wavelengths.", "Sunlight (AM1.5G) offers 3.9 mA/cm² above the band gap of 2.71 eV, of which a film 500 nm thick on a mirror, with no reflection at its front, absorbs 3.1. With only the radiative loss of a perfect absorber with that gap, a film's efficiency would be 6.8%.", "Without the coupling, by the same functional and shift, absorption would reach 1 per μm at 3.94 eV, which is 0.03 eV above its band gap of 3.91 eV; the index at 589 nm would be 2.12; the Abbe number would be 17.7; a film's efficiency would be 0.1%."]}, "run_times": {"this_property": ["r²SCAN single point, 2 runs (18 atoms): 14 s (32 k-points) and 18 s (108 k-points) on 4 vCPUs (Intel Xeon).", "r²SCAN single point with band energies, 2 runs (18 atoms, 32 k-points): 4 s (bands at 24 k-points) and 4 s (bands at 22 k-points) on 16 vCPUs (AMD EPYC).", "r²SCAN single point with band energies (18 atoms, 32 k-points, bands at 12 k-points): 18 s on 4 vCPUs (Intel Xeon).", "HSE06 single point with band energies (18 atoms, 12 k-points, bands at 5 k-points): 33 s on 16 vCPUs (Intel Xeon).", "r²SCAN+SOC single point with band energies (18 atoms, 32 k-points, with a search for the band edges over many further k-points): 8 s on 16 vCPUs (AMD EPYC).", "r²SCAN+SOC single point with independent-particle optics (18 atoms, 75 k-points, 2,025-point k-mesh for the optics, 324 bands): 21 min on 16 vCPUs (Intel Xeon).", "r²SCAN single point with independent-particle optics (18 atoms, 75 k-points, 2,025-point k-mesh for the optics, 162 bands): 2.0 min on 16 vCPUs (Intel Xeon).", "r²SCAN single point with independent-particle optics (18 atoms, 48 k-points, 162 bands, k·p interpolation between the k-points): 2.2 min on 4 vCPUs (Intel Xeon).", "Together these used 6.4 vCPU-hours."]}}